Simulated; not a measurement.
{"formula": "Na4Yb2GeP4", "space_group": "Cc", "property": "magnetic ground state among collinear orders", "method": {"name": "r²SCAN", "program": "dft", "known_error": "On compounds of Ce, Yb and the actinides in our tests, it told rightly whether a magnet has a net moment or is an antiferromagnet in 29 of 41, and gave moments to 30 of 43 that have no magnetic order. Its competing phases and elements may have used any of our builds. Put on one zero, their energies agreed within 0.13 meV per atom in nine of ten, but about one magnetic run in fifty ended in another state."}, "notes": ["The moments are spins alone, and a site's is that within a sphere whose radius is about 0.4 of its atom's shortest bond.", "A label such as Yb1 counts that element's sites, in the structure's order.", "The values with spin–orbit coupling rest on a further run, with no atom moved and the spins started along c. All the others leave it out.", "r²SCAN binds trivalent Yb too weakly, by about 0.6 eV for each Yb atom beyond its usual error, and divalent YbCl₂ by 0.4, in our tests against measurement."], "caution": "Some of these results are doubtful; see the notes after them.", "values": {"magnetic_order": "ferromagnetic", "kind_of_order_is_decided_in_this_method": false, "net_moment_μB_per_formula_unit": 0.13, "magnetisation_T": 0.006, "site_moments_μB": {"Yb1": 0.09, "Yb2": 0.06}, "spin_polarisation_at_fermi_level_percent": -79, "with_spin_orbit": {"net_spin_moment_μB_per_formula_unit": 0.01}, "without_it_on_the_same_k_points": {"net_spin_moment_μB_per_formula_unit": 0.11}, "list_of_orders": [{"order": "parallel spins", "energy_meV_per_magnetic_atom": 0}, {"order": "no moments", "energy_meV_per_magnetic_atom": 1.0}]}, "structure": {"cell": {"a": 9.189, "b": 15.804, "c": 6.887, "beta": 93.15}, "sites": [["Na", "4a", 0, 0.0716, 0], ["Na", "4a", 0.0859, 0.2335, 0.7159], ["Na", "4a", 0.0914, 0.4259, 0.5641], ["Na", "4a", 0.2993, 0.3575, 0.0326], ["Yb", "4a", 0.0033, 0.2635, 0.2212], ["Yb", "4a", 0.29, 0.0224, 0.7113], ["Ge", "4a", 0.2979, 0.1658, 0.3288], ["P", "4a", 0.0012, 0.4077, 0.9666], ["P", "4a", 0.0837, 0.0939, 0.4156], ["P", "4a", 0.2896, 0.3047, 0.4369], ["P", "4a", 0.3031, 0.1595, 0.9822]], "relaxed_in": "r²SCAN", "starting_structure": "a guess, made by putting other elements into another crystal's structure, and relaxing or resizing it with learned potentials"}, "ground_state": {"method": "r²SCAN", "program": "dft", "energy_above_hull_meV_per_atom": 35}, "notes_on_the_results": {"notes": ["By their coarse meshes of k-points, the list's energies can be several meV off.", "The polarisation is averaged over about 0.1 eV, and is negative since it favours the minority spin.", "The magnetic order is undecided, since no order with opposed spins was tried. The values are for parallel spins. DFT often gives a metal weak moments that the real one lacks, so this one's may not be real.", "This is the lowest state found from two collinear starts. The list's distances and energies, per Yb, are from rougher runs with fewer k-points, on the structure relaxed from parallel spins. With the full k-points, and relaxed only where that promised a gain, the best other state lies 1.1 meV per Yb higher.", "r²SCAN puts ytterbium's filled 4f states too high, which often closes a gap, and then makes its magnetic order and spin polarisation unreliable.", "Spin–orbit coupling takes the ground state's density of states at the Fermi level from 0.40 to 1.70 per eV per atom. So large a change may come from a sharp peak, and is then unreliable.", "The moments vanish in a run with spin–orbit coupling, so the magnetic order that is given may exist only without it.", "Its moment on Yb probably comes from its 4f states lying too high, since divalent Yb has none."]}}